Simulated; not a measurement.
{"formula": "Sc4BS3", "space_group": "Cmmm", "property": "relaxed structure and formation energy", "method": {"name": "r²SCAN", "program": "dft", "known_error": "On compounds other than oxides and halides in our tests, it missed measured formation enthalpies by 0.06 eV per atom and volumes by 1.6% on average. Its competing phases and elements may have used any of our builds. Put on one zero, their energies agreed within 0.13 meV per atom in nine of ten, but about one magnetic run in fifty ended in another state."}, "notes": ["A learned potential took the relaxation's first steps, and DFT finished it. No distortion of lower symmetry was looked for, except any that an order of spins or orbitals brings, so the crystal may be unstable against one.", "The hull is built from a list of measured and predicted phases of these elements, in the same method. Most of those were relaxed by a learned potential and then loosely by DFT, which in a few left the potential's cell as it was.", "In our tests the cohesive energies of 22 transition metals missed by 0.4 eV per atom on average, and a compound carries its elements' errors in proportion.", "The states at the Fermi level are averaged over about 0.1 eV.", "A label such as Sc1 counts that element's sites, in the structure's order.", "Our list of phases has no other structure of this formula, so none was compared."], "structure": {"cell": {"a": 7.364, "b": 10.317, "c": 3.617}, "sites": [["Sc", "4g", 0.2754, 0, 0], ["Sc", "4j", 0, 0.2687, 0.5], ["B", "2c", 0.5, 0, 0.5], ["S", "2d", 0, 0, 0.5], ["S", "4e", 0.25, 0.25, 0]], "relaxed_in": "r²SCAN", "before_relaxation": {"source": "a calculated one from the Alexandria database", "space_group": "Cmmm", "cell": {"a": 7.364, "b": 10.317, "c": 3.626}, "sites": [["Sc", "4g", 0.275, 0, 0], ["Sc", "4j", 0, 0.2677, 0.5], ["B", "2c", 0.5, 0, 0.5], ["S", "2d", 0, 0, 0.5], ["S", "4e", 0.25, 0.25, 0]]}}, "values": {"formation_energy_eV_per_atom": -1.787, "energy_above_hull_meV_per_atom": 21, "cohesive_energy_eV_per_atom": 5.68, "band_gap_eV": 0.0, "states_at_fermi_level_per_eV_per_atom": 0.23, "unenhanced_sommerfeld_coefficient_mJ_per_K2_per_mol_of_atoms": 0.55, "density_g_per_cm3": 3.47, "volume_Å3_per_atom": 17.18, "magnetic_order": "none", "dimensions_of_bonding": 3, "is_polar": false, "nearest_neighbours_Å": {"Sc–B": 2.39, "Sc–S": 2.59}, "neighbours": {"Sc1": "2 B at 2.45 Å, 4 S (2 at 2.59 and 2 at 2.72 Å) and 7 Sc (1 at 3.31, 4 at 3.42 and 2 at 3.62 Å) [ScB₂S₄ octahedron, angles 83 to 95°]", "Sc2": "1 B at 2.39 Å, 5 S (4 at 2.59 and 1 at 2.77 Å) and 8 Sc (4 at 3.42, 2 at 3.62 and 2 at 3.70 Å) [ScBS₅ octahedron, angles 86 to 94°]", "B": "6 Sc (2 at 2.39 and 4 at 2.45 Å)", "S1": "6 Sc (4 at 2.72 and 2 at 2.77 Å)", "S2": "6 Sc at 2.59 Å"}, "lowest_mixture_of_other_formulas": [{"formula": "Sc6BS5", "space_group": "C2/m", "share_of_atoms": 0.9, "formation_energy_eV_per_atom": -1.933, "structure_is_by_analogy": true}, {"formula": "ScB2", "space_group": "P6/mmm", "share_of_atoms": 0.075, "formation_energy_eV_per_atom": -0.903, "structure_is_from": "the Materials Project"}, {"formula": "Sc", "share_of_atoms": 0.025}], "energy_above_that_mixture_meV_per_atom": 21}, "notes_on_the_results": {"notes": ["Through its 4 S, Sc1 shares edges with 5 Sc, and corners with 10 Sc (Sc–S–Sc 83 to 180°). Through its 5 S, Sc2 shares edges with 8 Sc, and corners with 9 Sc (Sc–S–Sc 83 to 180°). That count leaves out B.", "The formation energy is relative to hcp Sc (ferromagnetic in r²SCAN, unlike the real metal; the moments lower that metal by about 40 meV per Sc atom), α-rhombohedral B and orthorhombic S₈.", "The relaxed crystal is itself among the listed phases, one from Alexandria.", "No lower state came from starting with parallel spins."]}, "run_times": {"relaxation_and_ground_state": ["The learned potential PET-MAD, first guess at the structure, which DFT may not use (8 atoms): 19 s on 4 vCPUs (AMD EPYC).", "r²SCAN single point, 5 runs (8 atoms): from 7 s (72 k-points, spin-polarised) to 13 s (660 k-points) on 4 vCPUs, summing to 45 s.", "r²SCAN relaxation (8 atoms, 250 k-points, 5 steps): 6 s on 4 vCPUs (AMD EPYC 9R45).", "r²SCAN single point with band energies (8 atoms, 324 k-points, bands at 272 k-points): 23 s on 4 vCPUs (Intel Xeon 6975P-C).", "Together these used 6.2 vCPU-minutes."]}}